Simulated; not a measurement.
{"formula": "CuNbO3Cl", "space_group": "P-1", "property": "relaxed structure and formation energy", "method": {"name": "r²SCAN+U (U = 3 eV on Cu)", "program": "dft", "known_error": "On oxides, oxysalts and halides of mono- and divalent Cu in our tests, each left out of the fit of its elements' energies, it missed measured formation enthalpies by 0.02 eV per atom on average. Its competing phases and elements may have used any of our builds. Put on one zero, their energies agreed within 0.13 meV per atom in nine of ten, but about one magnetic run in fifty ended in another state."}, "notes": ["The hull is built from a list of measured and predicted phases of these elements, in the same method. Most of those were relaxed by a learned potential and then loosely by DFT, which in a few left the potential's cell as it was.", "The energies of the metals with a U, and of O₂, F₂ and Cl₂, each have a shift that is fitted to measured formation enthalpies.", "A label such as O1 counts that element's sites, in the structure's order.", "The formation energy is relative to Cu's fitted energy, bcc Nb, O₂'s fitted energy and Cl₂'s fitted energy.", "Our list of phases has no other structure of this formula, so none was compared.", "In our tests on ten oxides and oxychlorides of divalent Cu, the gap in r²SCAN with a U missed measured ones by 0.4 eV on average, and was from 1.0 too narrow to 0.4 too wide.", "r²SCAN+U can choose the wrong magnetic order, or give one to a crystal that really has none."], "caution": "Some of these results are doubtful; see the notes after them.", "values": {"formation_energy_eV_per_atom": -2.018, "energy_above_hull_meV_per_atom": 58, "band_gap_eV": 1.76, "gap_is_direct": false, "least_direct_gap_eV": 1.81, "density_g_per_cm3": 4.58, "volume_Å3_per_atom": 14.5, "magnetic_order": "antiferromagnetic", "kind_of_order_is_decided_in_this_method": true, "net_moment_μB_per_formula_unit": 0.0, "dimensions_of_bonding": 3, "is_polar": false, "nearest_neighbours_Å": {"Nb–O": 1.77, "Cu–O": 1.91, "Cu–Cl": 2.29}, "neighbours": {"Cu": "3 O (1 at 1.91, 1 at 1.98 and 1 at 2.02 Å) and 2 Cl at 2.29 and 2.43 Å", "Nb": "5 O at 1.77 to 2.23 Å and 1 Cl at 2.79 Å [NbO₅Cl octahedron, uneven bonds, angles 74 to 103°]", "O1": "1 Nb at 1.86 Å and 2 Cu at 1.98 and 2.02 Å", "O2": "1 Nb at 1.77 Å and 1 Cu at 1.91 Å (Nb–O–Cu 155°)", "O3": "3 Nb (1 at 2.00, 1 at 2.02 and 1 at 2.23 Å)", "Cl": "2 Cu at 2.29 and 2.43 Å (109° apart) and 1 Nb at 2.79 Å"}, "shortest_distances_of_other_pairs_Å": {"Cu–Cu": 2.97, "Nb–Nb": 3.37, "Cu–Nb": 3.45}, "lowest_mixture_of_other_formulas": [{"formula": "CuNb2O6", "space_group": "P2_1/c", "share_of_atoms": 0.75, "formation_energy_eV_per_atom": -2.517, "structure_is_from": "the Materials Project"}, {"formula": "CuCl2", "space_group": "C2/m", "share_of_atoms": 0.25, "formation_energy_eV_per_atom": -0.75, "structure_is_from": "the Materials Project"}], "energy_above_that_mixture_meV_per_atom": 58}, "structure": {"cell": {"a": 3.849, "b": 6.68, "c": 7.598, "alpha": 65.16, "beta": 79.75, "gamma": 89.49}, "sites": [["Cu", "2i", 0.1474, 0.2198, 0.3431], ["Nb", "2i", 0.1952, 0.8099, 0.178], ["O", "2i", 0.1243, 0.9107, 0.3748], ["O", "2i", 0.1557, 0.5186, 0.314], ["O", "2i", 0.2784, 0.13, 0.9076], ["Cl", "2i", 0.3059, 0.7004, 0.8571]], "relaxed_in": "r²SCAN+U (U = 3 eV on Cu)", "before_relaxation": {"source": "a calculated one from the Open Quantum Materials Database", "space_group": "P-1", "cell": {"a": 3.835, "b": 6.716, "c": 7.183, "alpha": 63.93, "beta": 83.42, "gamma": 88.74}, "sites": [["Cu", "2i", 0.2026, 0.2052, 0.3618], ["Nb", "2i", 0.2286, 0.7943, 0.1863], ["O", "2i", 0.175, 0.902, 0.3919], ["O", "2i", 0.2193, 0.4974, 0.3398], ["O", "2i", 0.2607, 0.1372, 0.9036], ["Cl", "2i", 0.2894, 0.7033, 0.858]]}}, "notes_on_the_results": {"notes": ["DFT reaches this structure both by itself and after a learned potential has taken the relaxation's first steps. No distortion of lower symmetry was looked for, except any that an order of spins or orbitals brings, so the crystal may be unstable against one.", "Through its 3 O and 2 Cl, Cu shares an edge with 1 Cu, and corners with 2 Cu (Cu–Cl–Cu 109°) and 5 Nb. Through its 5 O and 1 Cl, Nb shares edges with 2 Nb, and corners with 5 Cu and 2 Nb (Nb–O–Nb 146°).", "Occupations of the d shells' natural orbitals, out of 1 for each spin, with U = 3 eV on Cu: Cu, majority 1.00, 0.99 × 4 and minority 1.00, 0.99 × 3, 0.33.", "The electrons with a U may settle in several states, and this is the lowest that a search found in this cell.", "The band gap is indirect, from the zone-boundary point k = (0, 0.5, 0.5) to the zone-boundary point k = (0, 0.5, 0). The least direct gap lies at the zone-boundary point k = (0, 0.5, 0.5). Here k is in the reciprocal axes of the conventional cell."]}, "run_times": {"relaxation_and_ground_state": ["The learned potential PET-MAD, first guess at the structure, which DFT may not use (12 atoms): 13 s on 4 vCPUs (AMD EPYC).", "r²SCAN+U single point, 13 runs (12 atoms): from 9 s (45 k-points, light settings) to 30 s (54 k-points, spin-polarised) on 4 vCPUs, summing to 4.7 min.", "r²SCAN+U single point, 22 runs (spin-polarised): from 9 s (24 atoms, 24 k-points, light settings) to 41 s (12 atoms, 240 k-points) on 16 vCPUs (Intel Xeon), summing to 7.2 min.", "r²SCAN+U search for the lowest filling of the orbitals, 3 runs (12 atoms, 16 k-points, spin-polarised, light settings): 22 to 51 s each on 4 vCPUs (Intel Xeon), summing to 1.9 min.", "r²SCAN+U relaxation, 5 runs (spin-polarised): from 10 s (12 atoms, 45 k-points, 8 steps) to 36 s (24 atoms, 32 k-points, 9 steps) on 16 vCPUs, summing to 1.7 min.", "r²SCAN+U single point with band energies, 2 runs (12 atoms, 240 k-points, spin-polarised): 36 s (bands at 30 k-points) and 71 s (bands at 216 k-points) on 16 vCPUs (Intel Xeon).", "Together these used 3.3 vCPU-hours."]}}